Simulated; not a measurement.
{"series": "Monolayers of α-In₂Se₃'s type, with X–Al–X–In–X from the bottom", "what_changes": "the element X", "about": "These values are gathered from the members' own records, and the series may have further members that aren't given here. A pair of members is compared in the methods that have both. The methods disagree on it if two put it in opposite orders, each by more than any stated margin, and it's otherwise too close to tell if one is within that margin. Signs are counted likewise. A percentage is null where the mean size is within the margin. Agreement between methods doesn't show that they're right.", "quantities": [{"quantity": "the size of the polarisation, in pC/m", "methods_and_checks": ["Plane-wave PAW DFT in VASP, for free-standing layers with static nuclei, each in its method's own structure. Any values in HSE06 or the RPA are instead single points on the r²SCAN+rVV10 structures. Each layer's type of structure is assumed, and it may never have been made in that form. The cell is hexagonal, with 5 atoms. In the polar form the planes are stacked as AbBcA from the bottom, so that the lower metal is fourfold and the upper one sixfold, and reversal swaps those. The polar shift is the middle anion's height over the metals' mean. A metal counts as sixfold if its second distance to that anion is under 1.38 times its first, unless both metals' are over 1.3 times and they have slid over 0.3 of the lattice constant from the stacking AbCaB. The barrier is the top of the path over the polar form, with that form's lattice held. Polarisations, energies and gaps weren't checked against measurements. r²SCAN+rVV10's polar displacements are 21% off those measured in bulk crystals."], "members": [{"member": "AlInSe₃ (Se–Al–Se–In–Se from the bottom)", "note": "In r²SCAN+rVV10, r²SCAN, PBEsol and LDA another form lies lower. Its two polarities differ, and r²SCAN+rVV10's barrier back is 62 meV. In PBEsol and LDA its energies are single points with 18×18 k-points, which is finer than in most cases.", "r²SCAN+rVV10": 13.85, "r²SCAN": 13.62, "PBEsol": 12.42, "LDA": 12.71, "HSE06": 13.86}, {"member": "AlInS₃ (S–Al–S–In–S from the bottom)", "note": "In r²SCAN+rVV10, r²SCAN, PBEsol and LDA another form lies lower. Its two polarities differ, and r²SCAN+rVV10's barrier back is 33 meV.", "r²SCAN+rVV10": 17.62, "r²SCAN": 17.36, "PBEsol": 15.86, "LDA": 16.21, "HSE06": 17.81}, {"member": "AlInTe₃ (Te–Al–Te–In–Te from the bottom)", "note": "In r²SCAN+rVV10, r²SCAN, PBEsol and LDA another form lies lower. Its two polarities differ, and r²SCAN+rVV10's barrier back is 95 meV. In r²SCAN+rVV10, PBEsol and LDA its energies are single points with 18×18 k-points, which is finer than in most cases. Its own record lists a doubt.", "r²SCAN+rVV10": 9.9, "r²SCAN": 9.68, "PBEsol": 8.92, "LDA": 9.07, "HSE06": 9.92}], "agreement": {"margin": 0.1, "all methods": {"on_each_member's_sign": {"agree": 3, "disagree": 0}, "on_each_pair's_order": {"agree": 3, "disagree": 0}}, "r²SCAN against r²SCAN+rVV10": {"on_each_member's_sign": {"agree": 3, "disagree": 0}, "on_each_pair's_order": {"agree": 3, "disagree": 0}, "mean_difference": -0.237, "mean_absolute_difference_as_percent_of_the_mean_size": 1.7, "mean_absolute_difference_in_changes_between_members_as_percent_of_their_mean_size": 0.5}, "PBEsol against r²SCAN+rVV10": {"on_each_member's_sign": {"agree": 3, "disagree": 0}, "on_each_pair's_order": {"agree": 3, "disagree": 0}, "mean_difference": -1.39, "mean_absolute_difference_as_percent_of_the_mean_size": 10.1, "mean_absolute_difference_in_changes_between_members_as_percent_of_their_mean_size": 10.1}, "LDA against r²SCAN+rVV10": {"on_each_member's_sign": {"agree": 3, "disagree": 0}, "on_each_pair's_order": {"agree": 3, "disagree": 0}, "mean_difference": -1.13, "mean_absolute_difference_as_percent_of_the_mean_size": 8.2, "mean_absolute_difference_in_changes_between_members_as_percent_of_their_mean_size": 7.5}, "HSE06 against r²SCAN+rVV10": {"on_each_member's_sign": {"agree": 3, "disagree": 0}, "on_each_pair's_order": {"agree": 3, "disagree": 0}, "mean_difference": 0.0733, "mean_absolute_difference_as_percent_of_the_mean_size": 0.5, "mean_absolute_difference_in_changes_between_members_as_percent_of_their_mean_size": 2.3}}}, {"quantity": "the barrier to uniform reversal with the lattice held, in meV per cell", "methods_and_checks": ["Plane-wave PAW DFT in VASP, for free-standing layers with static nuclei, each in its method's own structure. Any values in HSE06 or the RPA are instead single points on the r²SCAN+rVV10 structures. Each layer's type of structure is assumed, and it may never have been made in that form. The cell is hexagonal, with 5 atoms. In the polar form the planes are stacked as AbBcA from the bottom, so that the lower metal is fourfold and the upper one sixfold, and reversal swaps those. The polar shift is the middle anion's height over the metals' mean. A metal counts as sixfold if its second distance to that anion is under 1.38 times its first, unless both metals' are over 1.3 times and they have slid over 0.3 of the lattice constant from the stacking AbCaB. The barrier is the top of the path over the polar form, with that form's lattice held. Polarisations, energies and gaps weren't checked against measurements. r²SCAN+rVV10's polar displacements are 21% off those measured in bulk crystals."], "members": [{"member": "AlInSe₃ (Se–Al–Se–In–Se from the bottom)", "note": "In r²SCAN+rVV10, r²SCAN, PBEsol and LDA another form lies lower. Its two polarities differ, and r²SCAN+rVV10's barrier back is 62 meV. In PBEsol and LDA its energies are single points with 18×18 k-points, which is finer than in most cases.", "r²SCAN+rVV10": 255.85, "r²SCAN": 279.25, "PBEsol": 93.39, "LDA": 94.41, "HSE06": 212.64, "RPA@PBEsol": 212.01}, {"member": "AlInS₃ (S–Al–S–In–S from the bottom)", "note": "In r²SCAN+rVV10, r²SCAN, PBEsol and LDA another form lies lower. Its two polarities differ, and r²SCAN+rVV10's barrier back is 33 meV.", "r²SCAN+rVV10": 342.07, "r²SCAN": 361.48, "PBEsol": 161.12, "LDA": 155.86, "HSE06": 277.71}, {"member": "AlInTe₃ (Te–Al–Te–In–Te from the bottom)", "note": "In r²SCAN+rVV10, r²SCAN, PBEsol and LDA another form lies lower. Its two polarities differ, and r²SCAN+rVV10's barrier back is 95 meV. In r²SCAN+rVV10, PBEsol and LDA its energies are single points with 18×18 k-points, which is finer than in most cases. Its own record lists a doubt.", "r²SCAN+rVV10": 166.2, "r²SCAN": 166.33, "PBEsol": 36.07, "LDA": 36.56, "HSE06": 103.13}], "agreement": {"margin": 0.5, "all methods": {"on_each_member's_sign": {"agree": 3, "disagree": 0}, "on_each_pair's_order": {"agree": 3, "disagree": 0}}, "r²SCAN against r²SCAN+rVV10": {"on_each_member's_sign": {"agree": 3, "disagree": 0}, "on_each_pair's_order": {"agree": 3, "disagree": 0}, "mean_difference": 14.3, "mean_absolute_difference_as_percent_of_the_mean_size": 5.6, "mean_absolute_difference_in_changes_between_members_as_percent_of_their_mean_size": 13.2}, "PBEsol against r²SCAN+rVV10": {"on_each_member's_sign": {"agree": 3, "disagree": 0}, "on_each_pair's_order": {"agree": 3, "disagree": 0}, "mean_difference": -158.0, "mean_absolute_difference_as_percent_of_the_mean_size": 62.0, "mean_absolute_difference_in_changes_between_members_as_percent_of_their_mean_size": 28.9}, "LDA against r²SCAN+rVV10": {"on_each_member's_sign": {"agree": 3, "disagree": 0}, "on_each_pair's_order": {"agree": 3, "disagree": 0}, "mean_difference": -159.0, "mean_absolute_difference_as_percent_of_the_mean_size": 62.5, "mean_absolute_difference_in_changes_between_members_as_percent_of_their_mean_size": 32.2}, "HSE06 against r²SCAN+rVV10": {"on_each_member's_sign": {"agree": 3, "disagree": 0}, "on_each_pair's_order": {"agree": 3, "disagree": 0}, "mean_difference": -56.9, "mean_absolute_difference_as_percent_of_the_mean_size": 22.3, "mean_absolute_difference_in_changes_between_members_as_percent_of_their_mean_size": 12.0}}}, {"quantity": "the energy with sixfold metals and the middle anion centred (AbCaB) over the polar form's, on that form's lattice, in meV per cell", "methods_and_checks": ["Plane-wave PAW DFT in VASP, for free-standing layers with static nuclei, each in its method's own structure. Any values in HSE06 or the RPA are instead single points on the r²SCAN+rVV10 structures. Each layer's type of structure is assumed, and it may never have been made in that form. The cell is hexagonal, with 5 atoms. In the polar form the planes are stacked as AbBcA from the bottom, so that the lower metal is fourfold and the upper one sixfold, and reversal swaps those. The polar shift is the middle anion's height over the metals' mean. A metal counts as sixfold if its second distance to that anion is under 1.38 times its first, unless both metals' are over 1.3 times and they have slid over 0.3 of the lattice constant from the stacking AbCaB. The barrier is the top of the path over the polar form, with that form's lattice held. Polarisations, energies and gaps weren't checked against measurements. r²SCAN+rVV10's polar displacements are 21% off those measured in bulk crystals."], "members": [{"member": "AlInSe₃ (Se–Al–Se–In–Se from the bottom)", "note": "In r²SCAN+rVV10, r²SCAN, PBEsol and LDA another form lies lower. Its two polarities differ, and r²SCAN+rVV10's barrier back is 62 meV. In PBEsol and LDA its energies are single points with 18×18 k-points, which is finer than in most cases.", "r²SCAN+rVV10": 335.28, "r²SCAN": 392.61, "PBEsol": 146.72, "LDA": 132.5, "HSE06": 353.05}, {"member": "AlInS₃ (S–Al–S–In–S from the bottom)", "note": "In r²SCAN+rVV10, r²SCAN, PBEsol and LDA another form lies lower. Its two polarities differ, and r²SCAN+rVV10's barrier back is 33 meV.", "r²SCAN+rVV10": 355.92, "r²SCAN": 410.83, "PBEsol": 168.83, "LDA": 148.32, "HSE06": 370.15}, {"member": "AlInTe₃ (Te–Al–Te–In–Te from the bottom)", "note": "In r²SCAN+rVV10, r²SCAN, PBEsol and LDA another form lies lower. Its two polarities differ, and r²SCAN+rVV10's barrier back is 95 meV. In r²SCAN+rVV10, PBEsol and LDA its energies are single points with 18×18 k-points, which is finer than in most cases. Its own record lists a doubt.", "r²SCAN+rVV10": 329.4, "r²SCAN": 397.59, "PBEsol": 136.83, "LDA": 121.64, "HSE06": 380.31}], "agreement": {"margin": 0.5, "all methods": {"on_each_member's_sign": {"agree": 3, "disagree": 0}, "on_each_pair's_order": {"agree": 1, "disagree": 2}}, "r²SCAN against r²SCAN+rVV10": {"on_each_member's_sign": {"agree": 3, "disagree": 0}, "on_each_pair's_order": {"agree": 2, "disagree": 1}, "mean_difference": 60.1, "mean_absolute_difference_as_percent_of_the_mean_size": 17.7, "mean_absolute_difference_in_changes_between_members_as_percent_of_their_mean_size": 50.1}, "PBEsol against r²SCAN+rVV10": {"on_each_member's_sign": {"agree": 3, "disagree": 0}, "on_each_pair's_order": {"agree": 3, "disagree": 0}, "mean_difference": -189.0, "mean_absolute_difference_as_percent_of_the_mean_size": 55.7, "mean_absolute_difference_in_changes_between_members_as_percent_of_their_mean_size": 20.7}, "LDA against r²SCAN+rVV10": {"on_each_member's_sign": {"agree": 3, "disagree": 0}, "on_each_pair's_order": {"agree": 3, "disagree": 0}, "mean_difference": -206.0, "mean_absolute_difference_as_percent_of_the_mean_size": 60.6, "mean_absolute_difference_in_changes_between_members_as_percent_of_their_mean_size": 18.8}, "HSE06 against r²SCAN+rVV10": {"on_each_member's_sign": {"agree": 3, "disagree": 0}, "on_each_pair's_order": {"agree": 1, "disagree": 2}, "mean_difference": 27.6, "mean_absolute_difference_as_percent_of_the_mean_size": 8.1, "mean_absolute_difference_in_changes_between_members_as_percent_of_their_mean_size": 138.3}}}, {"quantity": "the polar shift, in Å", "methods_and_checks": ["Plane-wave PAW DFT in VASP, for free-standing layers with static nuclei, each in its method's own structure. Any values in HSE06 or the RPA are instead single points on the r²SCAN+rVV10 structures. Each layer's type of structure is assumed, and it may never have been made in that form. The cell is hexagonal, with 5 atoms. In the polar form the planes are stacked as AbBcA from the bottom, so that the lower metal is fourfold and the upper one sixfold, and reversal swaps those. The polar shift is the middle anion's height over the metals' mean. A metal counts as sixfold if its second distance to that anion is under 1.38 times its first, unless both metals' are over 1.3 times and they have slid over 0.3 of the lattice constant from the stacking AbCaB. The barrier is the top of the path over the polar form, with that form's lattice held. Polarisations, energies and gaps weren't checked against measurements. r²SCAN+rVV10's polar displacements are 21% off those measured in bulk crystals."], "members": [{"member": "AlInSe₃ (Se–Al–Se–In–Se from the bottom)", "note": "In r²SCAN+rVV10, r²SCAN, PBEsol and LDA another form lies lower. Its two polarities differ, and r²SCAN+rVV10's barrier back is 62 meV. In PBEsol and LDA its energies are single points with 18×18 k-points, which is finer than in most cases.", "r²SCAN+rVV10": 0.275, "r²SCAN": 0.275, "PBEsol": 0.294, "LDA": 0.294}, {"member": "AlInS₃ (S–Al–S–In–S from the bottom)", "note": "In r²SCAN+rVV10, r²SCAN, PBEsol and LDA another form lies lower. Its two polarities differ, and r²SCAN+rVV10's barrier back is 33 meV.", "r²SCAN+rVV10": 0.237, "r²SCAN": 0.237, "PBEsol": 0.253, "LDA": 0.254}, {"member": "AlInTe₃ (Te–Al–Te–In–Te from the bottom)", "note": "In r²SCAN+rVV10, r²SCAN, PBEsol and LDA another form lies lower. Its two polarities differ, and r²SCAN+rVV10's barrier back is 95 meV. In r²SCAN+rVV10, PBEsol and LDA its energies are single points with 18×18 k-points, which is finer than in most cases. Its own record lists a doubt.", "r²SCAN+rVV10": 0.339, "r²SCAN": 0.338, "PBEsol": 0.357, "LDA": 0.358}], "agreement": {"margin": 0.01, "all methods": {"on_each_member's_sign": {"agree": 3, "disagree": 0}, "on_each_pair's_order": {"agree": 3, "disagree": 0}}, "r²SCAN against r²SCAN+rVV10": {"on_each_member's_sign": {"agree": 3, "disagree": 0}, "on_each_pair's_order": {"agree": 3, "disagree": 0}, "mean_difference": -0.000333, "mean_absolute_difference_as_percent_of_the_mean_size": 0.1, "mean_absolute_difference_in_changes_between_members_as_percent_of_their_mean_size": 1.0}, "PBEsol against r²SCAN+rVV10": {"on_each_member's_sign": {"agree": 3, "disagree": 0}, "on_each_pair's_order": {"agree": 3, "disagree": 0}, "mean_difference": 0.0177, "mean_absolute_difference_as_percent_of_the_mean_size": 6.2, "mean_absolute_difference_in_changes_between_members_as_percent_of_their_mean_size": 2.9}, "LDA against r²SCAN+rVV10": {"on_each_member's_sign": {"agree": 3, "disagree": 0}, "on_each_pair's_order": {"agree": 3, "disagree": 0}, "mean_difference": 0.0183, "mean_absolute_difference_as_percent_of_the_mean_size": 6.5, "mean_absolute_difference_in_changes_between_members_as_percent_of_their_mean_size": 2.0}}}, {"quantity": "the gap, in eV", "methods_and_checks": ["Plane-wave PAW DFT in VASP, for free-standing layers with static nuclei, each in its method's own structure. Any values in HSE06 or the RPA are instead single points on the r²SCAN+rVV10 structures. Each layer's type of structure is assumed, and it may never have been made in that form. The cell is hexagonal, with 5 atoms. In the polar form the planes are stacked as AbBcA from the bottom, so that the lower metal is fourfold and the upper one sixfold, and reversal swaps those. The polar shift is the middle anion's height over the metals' mean. A metal counts as sixfold if its second distance to that anion is under 1.38 times its first, unless both metals' are over 1.3 times and they have slid over 0.3 of the lattice constant from the stacking AbCaB. The barrier is the top of the path over the polar form, with that form's lattice held. Polarisations, energies and gaps weren't checked against measurements. r²SCAN+rVV10's polar displacements are 21% off those measured in bulk crystals."], "members": [{"member": "AlInSe₃ (Se–Al–Se–In–Se from the bottom)", "note": "In r²SCAN+rVV10, r²SCAN, PBEsol and LDA another form lies lower. Its two polarities differ, and r²SCAN+rVV10's barrier back is 62 meV. In PBEsol and LDA its energies are single points with 18×18 k-points, which is finer than in most cases.", "r²SCAN+rVV10": 1.522, "r²SCAN": 1.522, "PBEsol": 1.004, "PBEsol with spin–orbit coupling": 0.886, "LDA": 0.983, "HSE06": 1.816}, {"member": "AlInS₃ (S–Al–S–In–S from the bottom)", "note": "In r²SCAN+rVV10, r²SCAN, PBEsol and LDA another form lies lower. Its two polarities differ, and r²SCAN+rVV10's barrier back is 33 meV.", "r²SCAN+rVV10": 2.025, "r²SCAN": 2.09, "PBEsol": 1.589, "PBEsol with spin–orbit coupling": 1.559, "LDA": 1.483, "HSE06": 2.514}, {"member": "AlInTe₃ (Te–Al–Te–In–Te from the bottom)", "note": "In r²SCAN+rVV10, r²SCAN, PBEsol and LDA another form lies lower. Its two polarities differ, and r²SCAN+rVV10's barrier back is 95 meV. In r²SCAN+rVV10, PBEsol and LDA its energies are single points with 18×18 k-points, which is finer than in most cases. Its own record lists a doubt.", "r²SCAN+rVV10": 0.887, "r²SCAN": 0.93, "PBEsol": 0.585, "PBEsol with spin–orbit coupling": 0.388, "LDA": 0.527, "HSE06": 1.198}], "agreement": {"margin": 0.02, "all methods": {"on_each_member's_sign": {"agree": 3, "disagree": 0}, "on_each_pair's_order": {"agree": 3, "disagree": 0}}, "r²SCAN against r²SCAN+rVV10": {"on_each_member's_sign": {"agree": 3, "disagree": 0}, "on_each_pair's_order": {"agree": 3, "disagree": 0}, "mean_difference": 0.036, "mean_absolute_difference_as_percent_of_the_mean_size": 2.4, "mean_absolute_difference_in_changes_between_members_as_percent_of_their_mean_size": 5.7}, "PBEsol against r²SCAN+rVV10": {"on_each_member's_sign": {"agree": 3, "disagree": 0}, "on_each_pair's_order": {"agree": 3, "disagree": 0}, "mean_difference": -0.419, "mean_absolute_difference_as_percent_of_the_mean_size": 28.3, "mean_absolute_difference_in_changes_between_members_as_percent_of_their_mean_size": 19.0}, "PBEsol with spin–orbit coupling against r²SCAN+rVV10": {"on_each_member's_sign": {"agree": 3, "disagree": 0}, "on_each_pair's_order": {"agree": 3, "disagree": 0}, "mean_difference": -0.534, "mean_absolute_difference_as_percent_of_the_mean_size": 36.1, "mean_absolute_difference_in_changes_between_members_as_percent_of_their_mean_size": 14.9}, "LDA against r²SCAN+rVV10": {"on_each_member's_sign": {"agree": 3, "disagree": 0}, "on_each_pair's_order": {"agree": 3, "disagree": 0}, "mean_difference": -0.48, "mean_absolute_difference_as_percent_of_the_mean_size": 32.5, "mean_absolute_difference_in_changes_between_members_as_percent_of_their_mean_size": 16.0}, "HSE06 against r²SCAN+rVV10": {"on_each_member's_sign": {"agree": 3, "disagree": 0}, "on_each_pair's_order": {"agree": 3, "disagree": 0}, "mean_difference": 0.365, "mean_absolute_difference_as_percent_of_the_mean_size": 24.7, "mean_absolute_difference_in_changes_between_members_as_percent_of_their_mean_size": 17.1}}}]}